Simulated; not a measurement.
{"formula": "Y2SiO5", "space_group": "C2/c", "property": "core-level binding energy in X-ray photoemission", "of": {"line": "Si 2p3/2"}, "method": {"name": "HSE06 without the valence electrons' spin–orbit coupling, with a core electron taken out of one atom in a supercell of 96 atoms, and the valence electrons relaxed (ΔSCF)", "program": "dft", "known_error": "In our tests without moments, this calculation in HSE06 missed 25 measured lines of B to Ti by 0.45 eV on average, mostly on the low side."}, "notes": ["The hole leaves the supercell charged. The DFT code adds 0.58 eV for its periodic images, with the electrons' permittivity of 3.3 to 3.4 that it gives in r²SCAN.", "Counted from the valence band's top, an energy tells as much of that top as of the atom's charge, and a spectrum that is counted from the Fermi level would lie higher.", "The energies are the calculation's own, with no measured line to set their scale. In the supercell, the DFT code's search for a lower state of the electrons was off. Satellites, vibrations and surfaces are left out.", "The remaining notes are on the crystal's structure and ground state.", "The gap in r²SCAN is typically 20 to 30% too narrow, by our tests."], "structure": {"cell": {"a": 14.434, "b": 6.736, "c": 10.424, "beta": 122.21}, "sites": [["Y", "8f", 0.0366, 0.2446, 0.4652], ["Y", "8f", 0.1415, 0.1237, 0.8351], ["Si", "8f", 0.1814, 0.4094, 0.3076], ["O", "8f", 0.0179, 0.0955, 0.8976], ["O", "8f", 0.0896, 0.4984, 0.1419], ["O", "8f", 0.1191, 0.2131, 0.3203], ["O", "8f", 0.2037, 0.1465, 0.6752], ["O", "8f", 0.2005, 0.4322, 0.9375]], "relaxed_in": "r²SCAN", "starting_structure": "a measured one from the Crystallography Open Database"}, "values": {"binding_energy_from_the_valence_band_top_eV": 98.1, "counted_from": "the valence band's top"}, "ground_state": {"method": "r²SCAN", "program": "dft", "energy_above_hull_meV_per_atom": 0, "magnetic_order": "none"}, "notes_on_the_results": {"notes": ["The same calculation in plain r²SCAN gives 100.58 eV. Part of that difference is the core's own, and alike in all of the element's crystals."]}, "run_times": {"this_property": ["HSE06 single point (32 atoms, 12 k-points): 58 s on 16 vCPUs (AMD EPYC).", "r²SCAN DFPT permittivity and Born charges with their ground state (32 atoms, 30 k-points): 5.3 min on 16 vCPUs (AMD EPYC).", "pydefect, image-charge correction: 2 s on 4 vCPUs (AMD EPYC).", "HSE06 ΔSCF core-level binding energy from a ground state and a spin-polarised core-hole run (96 atoms, 4 k-points): 37 min on 32 vCPUs (Intel Xeon).", "r²SCAN single point (32 atoms, 12 k-points): 16 s on 4 vCPUs (Intel Xeon).", "r²SCAN ΔSCF core-level binding energy from a ground state and a spin-polarised core-hole run (96 atoms, 4 k-points): 56 s on 16 vCPUs (AMD EPYC).", "Together these used 22 vCPU-hours."]}}